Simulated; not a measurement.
{"formula": "HfTi3Al2", "space_group": "P-3m1", "property": "relaxed structure and formation energy", "method": {"name": "r²SCAN", "program": "dft", "known_error": "On alloys and other crystals with few anions or none in our tests, it missed measured formation enthalpies by 0.05 eV per atom and volumes by 1.5% on average. Its competing phases and elements may have used any of our builds. Put on one zero, their energies agreed within 0.13 meV per atom in nine of ten, but about one magnetic run in fifty ended in another state."}, "notes": ["A learned potential took the relaxation's first steps, and DFT finished it. No distortion of lower symmetry was looked for, except any that an order of spins or orbitals brings, so the crystal may be unstable against one.", "The values with spin–orbit coupling rest on a further run, with no atom moved. All the others leave it out.", "The hull is built from a list of measured and predicted phases of these elements, in the same method. Most of those were relaxed by a learned potential and then loosely by DFT, which in a few left the potential's cell as it was.", "In our tests the cohesive energies of 22 transition metals missed by 0.4 eV per atom on average, and a compound carries its elements' errors in proportion.", "The states at the Fermi level are averaged over about 0.1 eV.", "A label such as Ti1 counts that element's sites, in the structure's order.", "The formation energy is relative to hcp Hf, ω-Ti (lower in r²SCAN than its usual form) and fcc Al.", "Our list of phases has no other structure of this formula, so none was compared."], "structure": {"cell": {"a": 4.599, "c": 5.66}, "sites": [["Hf", "1a", 0, 0, 0], ["Ti", "1b", 0, 0, 0.5], ["Ti", "2d", "1/3", "2/3", 0.2584], ["Al", "2d", "1/3", "2/3", 0.7489]], "relaxed_in": "r²SCAN", "before_relaxation": {"source": "a calculated one from the Alexandria database", "space_group": "P-3m1", "cell": {"a": 4.612, "c": 5.66}, "sites": [["Hf", "1a", 0, 0, 0], ["Ti", "1b", 0, 0, 0.5], ["Ti", "2d", "1/3", "2/3", 0.2575], ["Al", "2d", "1/3", "2/3", 0.7482]]}}, "values": {"formation_energy_eV_per_atom": -0.339, "energy_above_hull_meV_per_atom": 31, "cohesive_energy_eV_per_atom": 4.94, "band_gap_eV": 0.0, "states_at_fermi_level_per_eV_per_atom": 0.95, "unenhanced_sommerfeld_coefficient_mJ_per_K2_per_mol_of_atoms": 2.25, "density_g_per_cm3": 6.02, "volume_Å3_per_atom": 17.28, "magnetic_order": "none", "formation_energy_with_spin_orbit_eV_per_atom": -0.34, "band_gap_with_spin_orbit_eV": 0.0, "states_at_fermi_level_with_spin_orbit_per_eV_per_atom": 0.94, "dimensions_of_bonding": 3, "is_polar": false, "nearest_neighbours_Å": {"Ti–Al": 2.66, "Hf–Ti": 2.83}, "neighbours": {"Hf": "8 Ti (2 at 2.83 and 6 at 3.03 Å) and 6 Al at 3.01 Å", "Ti1": "2 Hf at 2.83 Å, 6 Ti at 2.99 Å and 6 Al at 3.01 Å", "Ti2": "5 Al (3 at 2.66, 1 at 2.78 and 1 at 2.88 Å), 3 Ti at 2.99 Å and 3 Hf at 3.03 Å", "Al": "8 Ti at 2.66 to 3.01 Å and 3 Hf at 3.01 Å"}, "shortest_distances_of_other_pairs_Å": {"Al–Al": 3.87}, "lowest_mixture_of_other_formulas": [{"formula": "Ti3Al", "space_group": "P6_3/mmc", "share_of_atoms": 0.533, "formation_energy_eV_per_atom": -0.296, "structure_is_from": "the Materials Project"}, {"formula": "Hf2Ti2Al3", "space_group": "P6/mmm", "share_of_atoms": 0.35, "formation_energy_eV_per_atom": -0.457, "structure_is_by_analogy": true}, {"formula": "Hf4Al3", "space_group": "P6/mmm", "share_of_atoms": 0.117, "formation_energy_eV_per_atom": -0.446, "structure_is_from": "the Materials Project"}], "energy_above_that_mixture_meV_per_atom": 31}, "notes_on_the_results": {"notes": ["No lower state came from starting with parallel or opposed spins. The first, coarse run had moments, which died in the relaxation."]}, "run_times": {"relaxation_and_ground_state": ["The learned potential PET-MAD, first guess at the structure, which DFT may not use (6 atoms): 10 s on 4 vCPUs (AMD EPYC).", "r²SCAN single point, 14 runs: from 7 s (6 atoms, 448 k-points, light settings) to 23 s (12 atoms, 243 k-points, spin-polarised, light settings) on 4 vCPUs (AMD EPYC), summing to 3.5 min.", "r²SCAN single point, 3 runs (12 atoms, spin-polarised, light settings): from 16 s to 24 s (both of those: 224 k-points) on 16 vCPUs (AMD EPYC), summing to 56 s.", "r²SCAN relaxation, 2 runs (6 atoms, 448 k-points, spin-polarised, 5 steps): 12 to 13 s each on 16 vCPUs (AMD EPYC).", "r²SCAN single point with band energies (6 atoms, 525 k-points, bands at 231 k-points): 16 s on 4 vCPUs (AMD EPYC).", "r²SCAN single point with density of states (6 atoms, 240 k-points, 1,920-point k-mesh for the density of states): 15 s on 4 vCPUs (AMD EPYC).", "r²SCAN+SOC single point with density of states (6 atoms, 240 k-points, 1,920-point k-mesh for the density of states): 14 s on 16 vCPUs (AMD EPYC).", "Together these used 42 vCPU-minutes."]}}